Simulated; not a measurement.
{"formula": "MnAu8Al2", "space_group": "P-1", "property": "orbital make-up of the electronic states", "method": {"name": "r²SCAN, with Löwdin's projections of the states", "program": "our DFT code", "known_error": "In our tests on 61 crystals, our DFT code and VASP agreed within 0.05 eV on a centre and 1 point on a share nine times in ten, but another choice of orbitals often changes a share by 10 to 60% of itself, and typically moves a centre by 0.1 eV, or by 0.3 for an early metal's d and 0.7 for a metal's p."}, "notes": ["Our DFT code projects the states on free atoms' orbitals, made orthogonal by Löwdin's method, and our own script averages over energy, so counts and shares are approximate.", "A shell's centre is the mean energy of the middle 80% of its filled states, over all its element's atoms, and its marks are the means around their 10% and 90% points. Its count includes its share of the bonds, so a formally empty shell has one too.", "Energies are from the Fermi level, and states are counted down to −12 eV, or −17 for Al 3p. A shell may have gaps between its marks, so its centre is a mean and needn't be a level. Weight in a distant band can pull a mark far out, and the centre too.", "Densities of states are of both spins, and are converged to about 5%, except beside narrow peaks and in dips. Those at the Fermi level are averaged over about 0.1 eV, so beside a steep edge they take in its tail.", "These states are calculated without spin–orbit coupling, which would split Au 5d.", "The remaining notes are on the crystal's structure and ground state.", "r²SCAN can give a metal moments that are too large, or that the real one lacks, and can choose the wrong order."], "caution": "Some of these results are doubtful; see the notes after them.", "values": {"filled_shells": {"Mn 3d": {"electrons_per_atom": 5.4, "centre_eV": -3.66, "lower_mark_eV": -5.6, "upper_mark_eV": -2.2}, "Au 5d": {"electrons_per_atom": 9.7, "centre_eV": -4.92, "lower_mark_eV": -6.7, "upper_mark_eV": -3.1}, "Al 3p": {"electrons_per_atom": 2.5, "centre_eV": -4.39, "lower_mark_eV": -7.8, "upper_mark_eV": -0.7}}, "states_at_the_fermi_level_per_eV_per_atom": 0.26, "mean_states_per_eV_per_atom_in_ranges_from_the_fermi_level": {"−1.5 to 0 eV": 0.3, "−0.3 to 0 eV": 0.28, "0 to 0.3 eV": 0.24, "0 to 1.5 eV": 0.28}, "shares_at_the_fermi_level_percent": {"Al 3p": 23, "Au 5d": 18, "Mn 3d": 8, "the rest": 51}, "states_at_the_fermi_level_per_eV_per_atom_of_its_element": {"Mn 3d": 0.23, "Au 5d": 0.065, "Al 3p": 0.33}}, "structure": {"cell": {"a": 4.869, "b": 6.018, "c": 7.426, "alpha": 108.91, "beta": 106.73, "gamma": 97.99}, "sites": [["Mn", "1a", 0, 0, 0], ["Au", "2i", 0.1813, 0.9608, 0.3788], ["Au", "2i", 0.2154, 0.447, 0.3392], ["Au", "2i", 0.2956, 0.6431, 0.0429], ["Au", "2i", 0.3723, 0.8608, 0.7642], ["Al", "2i", 0.2637, 0.3762, 0.679]], "relaxed_in": "r²SCAN", "starting_structure": "a calculated one from the Alexandria database"}, "ground_state": {"method": "r²SCAN", "program": "our DFT code", "energy_above_hull_meV_per_atom": 25, "magnetic_order": "ferromagnetic", "kind_of_order_is_decided_in_this_method": false}, "notes_on_the_results": {"notes": ["Within 1.5 eV of the Fermi level the density of states, per eV and atom and averaged over about 0.1 eV, is highest (0.49) at the upper end of that range. Within 1.5 eV of the Fermi level it is lowest (0.23) at +0.65 eV.", "The rest of the states lies in shells that aren't named, such as most elements' outer s, or in no orbital, as between the atoms. At the Fermi level it is so large that the named shells are a poor description. Most metals' empty p shells aren't projected on, so their neighbours' counts and shares take in part of that weight.", "The remaining notes are on the crystal's structure and ground state.", "The magnetic order is undecided, since the lowest states are too close to rank with confidence."]}, "run_times": {"this_property": ["Our DFT code, r²SCAN single point with density of states (11 atoms, 336 k-points, 1,800-point k-mesh for the density of states, spin-polarised): 4.8 min on 16 vCPUs (AMD EPYC)."]}}